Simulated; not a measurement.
{"formula": "Sr2Sb2S5", "space_group": "Ima2", "property": "electric field gradients and quadrupole couplings", "method": {"name": "r²SCAN+rVV10", "program": "dft", "known_error": "In our tests on 74 crystals, 83 quadrupole couplings of various elements lay typically 10% from the measured ones, and within 25% four times in five, though small ones can be far off."}, "notes": ["The gradients are for atoms at rest. Vzz is the tensor's principal value of largest size. A coupling is the size of eQVzz/h, for the isotope's tabulated quadrupole moment Q (Stone, IAEA, INDC(NDS)-0833, 2021). A site's number counts its element's sites in the structure's order.", "Spin–orbit coupling is left out, which can move the gradients at and beside Sb. In our tests it moved some heavy elements' by next to nothing, and Bi's in Bi₂Se₃ by over half.", "The remaining notes are on the crystal's structure and ground state.", "Without spin–orbit coupling, a narrow gap in r²SCAN+rVV10 of a compound of Sb, Te, Hg or Tl can be too wide as well as too narrow."], "caution": "Some of these results are doubtful; see the notes after them.", "structure": {"cell": {"a": 17.607, "b": 7.479, "c": 7.547}, "sites": [["Sr", "8c", 0.1124, 0.0017, 0], ["Sb", "4a", 0, 0, 0.4792], ["Sb", "4b", 0.25, 0.4989, 0.0554], ["S", "4b", 0.25, 0.7038, 0.4336], ["S", "8c", 0.0305, 0.7245, 0.208], ["S", "8c", 0.1462, 0.1292, 0.3766]], "relaxed_in": "r²SCAN+rVV10", "starting_structure": "a calculated one from the Alexandria database"}, "values": {"sites": {"Sr": {"Vzz_1e21_V_per_m2": -4.79, "asymmetry": 0.5, "isotope": "87Sr", "quadrupole_coupling_size_MHz": 35.3, "highest_NQR_line_MHz": 5.77}, "Sb1": {"Vzz_1e21_V_per_m2": 18.8, "asymmetry": 0.72, "Vzz_axis": "at 85° to its shortest bond (to S)", "isotope": "121Sb", "quadrupole_coupling_size_MHz": 246, "highest_NQR_line_MHz": 68.2}, "Sb2": {"Vzz_1e21_V_per_m2": -25.0, "asymmetry": 0.26, "Vzz_axis": "at 47° to its shortest bond (to S)", "isotope": "121Sb", "quadrupole_coupling_size_MHz": 329, "highest_NQR_line_MHz": 97.3}, "S1": {"Vzz_1e21_V_per_m2": 15.0, "asymmetry": 0.2, "isotope": "33S", "quadrupole_coupling_size_MHz": 25.2, "highest_NQR_line_MHz": 12.7}, "S2": {"Vzz_1e21_V_per_m2": 11.5, "asymmetry": 0.23, "isotope": "33S", "quadrupole_coupling_size_MHz": 19.3, "highest_NQR_line_MHz": 9.72}, "S3": {"Vzz_1e21_V_per_m2": 10.5, "asymmetry": 0.81, "isotope": "33S", "quadrupole_coupling_size_MHz": 17.7, "highest_NQR_line_MHz": 9.77}}}, "ground_state": {"method": "r²SCAN+rVV10", "program": "dft", "energy_above_hull_meV_per_atom": 115, "magnetic_order": "none"}, "notes_on_the_results": {"notes": ["By Löwdin's projections, Sb1's p orbital along the axis of Vzz holds 0.74 electrons, and the two across it 0.80 each on average; Sb2's p orbital along the axis of Vzz holds 1.01 electrons, and the two across it 0.74 each on average. These counts move charge from anions to cations, so they compare only between sites with like neighbours, and to about 0.03 electron. In our tests such counts followed large changes of a gradient, but not always those of about 10%.", "Where the asymmetry is near 1, Vzz's sign and axis say little.", "The remaining notes are on the crystal's structure and ground state.", "Another structure of this formula, one built by analogy with a form of Ca₂Sb₂S₅, in space group P2_1/c, lies 113 meV per atom below the crystal."]}, "run_times": {"this_property": ["r²SCAN+rVV10 single point with electric field gradients (18 atoms, 75 k-points): 12 s on 16 vCPUs (AMD EPYC).", "r²SCAN+rVV10 single point (18 atoms, 75 k-points): 26 s on 16 vCPUs (Intel Xeon).", "Together these used 10 vCPU-minutes."]}}